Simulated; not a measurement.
{"formula": "Rb2LiCoO4", "space_group": "Fddd", "property": "refractive index and optical absorption", "method": {"name": "r²SCAN+U by independent particles, moved to HSE06's gap, without excitons, local fields, phonons or spin–orbit coupling", "program": "dft", "known_error": "We have no test on magnets, and in our tests on 54 other crystals with direct gaps over 1.2 eV, it missed the refractive index measured below the gap by 3% on average."}, "notes": ["The onsets share the error of HSE06's gap. In our tests on 44 magnetic insulators of 3d metals, HSE06 missed the measured gap, mostly an edge of absorption, by 0.7 eV on average, and was usually too wide.", "The remaining notes are on the crystal's structure and ground state.", "In our tests on oxides, the gap in r²SCAN with a U missed measured ones by 0.5 eV on average, and was about as often too wide as too narrow.", "r²SCAN+U can choose the wrong magnetic order, or give one to a crystal that really has none."], "caution": "Some of these results are doubtful; see the notes after them.", "values": {"refractive_index_at_long_wavelengths": 1.9, "electronic_permittivity": 3.61, "refractive_index_at_589_nm": 2.08, "refractive_index_at_589_nm_by_polarisation": {"along a": 2.26, "along b": 2.12, "along c": 1.85}, "birefringence_at_long_wavelengths": 0.266, "birefringence_at_589_nm": 0.412, "abbe_number": null, "onset_of_direct_absorption_at_1_per_μm_eV": 2.38, "onset_above_band_gap_eV": 0.01, "onset_of_direct_absorption_at_10_per_μm_eV": 2.69, "direct_absorption_at_589_nm_per_μm": 0, "efficiency_of_an_ideal_solar_cell_0.5_μm_thick_by_direct_absorption_percent": 13.8}, "structure": {"origin_choice": 2, "cell": {"a": 4.873, "b": 11.799, "c": 19.442}, "sites": [["Rb", "16g", 0.125, 0.125, 0.2998], ["Li", "8a", 0.125, 0.125, 0.125], ["Co", "8b", 0.125, 0.125, 0.625], ["O", "32h", 0.1022, 0.2844, 0.8342]], "relaxed_in": "r²SCAN+U (U = 2.3 eV on Co)", "starting_structure": "a calculated one from the Alexandria database"}, "ground_state": {"method": "r²SCAN+U", "program": "dft", "energy_above_hull_meV_per_atom": 110, "magnetic_order": "antiferromagnetic"}, "notes_on_the_results": {"notes": ["Every transition is moved up by 1.21 eV, which makes the least direct gap 2.38 eV, as in HSE06. That is also its band gap.", "The transition across r²SCAN+U's least direct gap is weak: its Kane energy 2|p|²/m is 0.03 eV, as a mean over polarisations (0.07 along a, 0.00 along b and 0.00 along c). That is summed over the 2 transitions within about 0.03 eV of the lowest. The first transition at that point whose mean Kane energy is 1 eV or more lies 2.68 eV higher.", "Some polarisation reaches 1 per μm at 2.38 eV, and at 2.50 eV all of them do, a spread of 0.13 eV. By axis, it is first reached at 2.38 eV along a, 2.44 eV along b and 2.49 eV along c.", "Up to 9 eV, the mean ε₂, smoothed by 0.1 eV, has 10 peaks, of which the lowest in energy and the most prominent are 1.1 at 2.6 eV, 4.4 at 3.5 eV, 4.2 at 5.2 eV and 2.7 at 7.3 eV.", "The mean index rises by 0.1943 from 656 to 486 nm, for an Abbe number of 5.6, which doesn't count, since the crystal absorbs at or near those wavelengths.", "Sunlight (AM1.5G) offers 7.8 mA/cm² above the band gap of 2.38 eV, of which a film 500 nm thick on a mirror, with no reflection at its front, absorbs 7.2. With only the radiative loss of a perfect absorber with that gap, a film's efficiency would be 13.8%. That is as uncertain as the absorption near the edge.", "The shift exceeds the gap that it corrects, so the strength of the absorption near the edge is uncertain. Where that absorption is strong, the index is uncertain too, even at long wavelengths. In a magnet one shift for all transitions is crude, and those within an ion's own shell, which colour many such crystals, are missing.", "The order of its spins splits polarisations that the given structure makes alike, so the spread of the onsets is unsure, and the birefringence may owe something to that order."]}, "run_times": {"this_property": ["HSE06 single point with band energies (32 atoms, 18 k-points, bands at 6 k-points, spin-polarised): 55 s on 32 vCPUs (Intel Xeon).", "r²SCAN+U single point with independent-particle optics (32 atoms, 72 k-points, 36-point k-mesh for the optics, 256 bands, k·p interpolation between the k-points, spin-polarised): 2.2 min on 16 vCPUs (AMD EPYC).", "r²SCAN+U single point with independent-particle optics (32 atoms, 72 k-points, 1 k-point for the optics, 63 empty bands, spin-polarised): 2.0 min on 16 vCPUs (Intel Xeon).", "Together these used 96 vCPU-minutes."]}}